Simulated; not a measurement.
{"formula": "Bi2CuPtO6", "space_group": "P2_1/c", "property": "band gap and magnetic moments under pressure", "method": {"name": "r²SCAN, from cells of slightly less and more volume with the shape and atoms relaxed, at 0 K", "program": "dft", "known_error": "In our tests of r²SCAN on nine mostly stiff crystals without moments, the gap's dE/d ln V was on average 1.0 eV from the measured one and its dE/dP 7 meV per GPa, though a soft crystal's error per GPa can be many times that, and those tests say nothing of a magnet's slopes."}, "notes": ["The slopes leave out spin–orbit coupling, which can change them.", "The remaining notes are on the crystal's structure and ground state.", "r²SCAN binds monovalent Cu in oxides too weakly against divalent Cu and the metal, by about 0.1 eV for each Cu atom in our test against measurement. So it makes Cu₂O unstable against CuO and Cu, though the real one is stable.", "r²SCAN can choose the wrong magnetic order, or give one to a crystal that really has none."], "caution": "Some of these results are doubtful; see the notes after them.", "structure": {"cell": {"a": 5.441, "b": 5.394, "c": 10.367, "beta": 120.7}, "sites": [["Bi", "4e", 0.2164, 0.0525, 0.7127], ["Cu", "2a", 0, 0, 0], ["Pt", "2d", 0.5, 0, 0.5], ["O", "4e", 0.1812, 0.6901, 0.0011], ["O", "4e", 0.1975, 0.0589, 0.2837], ["O", "4e", 0.347, 0.2175, 0.071]], "relaxed_in": "r²SCAN", "starting_structure": "a calculated one from the Alexandria database"}, "values": {"gap_slope_with_pressure_meV_per_GPa": null, "gap_slope_with_log_volume_eV": null, "least_direct_gap_slope_with_log_volume_eV": null, "log_moment_slope_with_log_volume": 0.32, "hydrostatic_bulk_modulus_GPa": 56.2}, "ground_state": {"method": "r²SCAN", "program": "dft", "energy_above_hull_meV_per_atom": 72, "band_gap_eV": 0.6, "band_gap_with_spin_orbit_eV": 0.54, "magnetic_order": "antiferromagnetic"}, "notes_on_the_results": {"notes": ["With 2% less and more volume (steps of 0.02 in ln V), and the shape and atoms relaxed, in the same magnetic order, the pressure changes by +1.19 and −1.05 GPa, which is a bulk modulus of 56.2 GPa. Each 1% of volume changes a by 0.06%, b by −0.25% and c by 0.90%, and the angles too.", "The r²SCAN gap changes by −24 meV when squeezed and by +13 meV when stretched. Those make no single slope. The squeezed side alone gives a dE/d ln V of 1.18 eV and the stretched side 0.66, and neither counts as a result.", "The least direct gap changes by −20 meV when squeezed and by +9 meV when stretched. Those make no single slope. The squeezed side alone gives a dE/d ln V of 0.99 eV and the stretched side 0.43, and neither counts as a result.", "The integral of the spin density's size, which is 0.11 μB per atom, changes by −0.63% when squeezed and by +0.67% when stretched, so d ln m/d ln V is 0.32.", "The remaining notes are on the crystal's structure and ground state.", "The ground state's band edges weren't searched for again with spin–orbit coupling, so its gap with that may be too wide.", "Without a U, the gap in r²SCAN of a compound with moments on an open d shell can be several times too narrow."]}, "run_times": {"this_property": ["r²SCAN relaxation in a fixed cell, 9 runs (40 atoms, 100 k-points, spin-polarised): from 2.0 min (4 steps) to 7.5 min (6 steps) on 16 vCPUs, summing to 49 min.", "r²SCAN single point with band energies, 3 runs (40 atoms, 100 k-points, spin-polarised): from 2.1 min to 2.5 min (both of those: bands at 49 k-points) on 16 vCPUs (Intel Xeon), summing to 7.0 min.", "Together these used 15 vCPU-hours."]}}